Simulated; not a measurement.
{"title": "On bare MgO(100), GeCl₄ converts the oxide: one Mg atom leaves with Cl ligands, and the rest of the reagent stays", "sort": "conversion", "process": "A model of a step in thermal atomic layer etching. Materials and reagents are varied systematically, so this pair needn't be a known or workable etch.", "surface": "bare MgO(100). The reacting atom is one of the top Mg atoms, chosen for its low coordination. It starts with 5 O as neighbours.", "notation": "Each energy is that of its equation's right side less the left, so it's negative where energy is released. What isn't in square brackets is a gas.", "series": [{"series": "On oxides, GeCl₄ converts the oxide: a metal atom leaves with Cl ligands, and the rest of the reagent stays", "what_changes": "the surface", "here": "bare MgO(100)"}, {"series": "On the (100) face of a rock-salt oxide, GeCl₄ converts the oxide: a metal atom leaves with Cl ligands, and the rest of the reagent stays", "what_changes": "the compound", "here": "MgO"}, {"series": "On bare MgO(100), a reagent converts the oxide: one Mg atom leaves with Cl ligands, and the rest of the reagent stays", "what_changes": "the reagent", "here": "GeCl₄"}, {"series": "On bare MgO(100), MCl₄ converts the oxide: one Mg atom leaves with Cl ligands, and the rest of the reagent stays", "what_changes": "the central atom M", "here": "Ge"}], "method": {"slab": "The slab was cut from the bulk crystal, with 3 planes, of which the lowest is held. Its back is bare and relaxed. For this record DFT relaxed all but the 32 held atoms of the slab's 96 (Mg₄₈O₄₈), in a periodic cell of 11.87 by 11.87 Å at 90° (1.41 nm²) that is 25 Å high.", "dft": "Plane-wave PAW DFT in our DFT code, with a cutoff of 570 eV (around which the plane waves fade out), the Γ point alone, Gaussian smearing of 0.02 eV and a dipole correction. Each gas is one molecule in a box, at the same cutoff. Structures were converged on r²SCAN+rVV10's own forces, to 0.03 eV/Å unless a doubt says otherwise, by our optimiser, in which a learned potential only chooses the next point. Each energy is then a single point with a search for lower electronic states, magnetic ones included. The values in HSE06-D3(BJ), rev-vdW-DF2, RPBE and ωB97M-V are such single points on r²SCAN+rVV10's structures, and not those methods' own minima or saddles. RPBE has no dispersion term, so can put a state that dispersion binds, as it does a large adsorbed molecule, far too high.", "search": "Each changed surface was searched with the potential PET-MAD-S 1.6, learned from r²SCAN without spin, with D3(BJ) added, in 432 relaxations from random starts, short hot dynamics, ligands placed anew and hops of anions. Only forms in which every ligand is whole and bonded to some metal atom or the new centre, and no other metal atom has moved by over 1.6 Å, were counted. Those counts include a deeper search, from new starts and with more moves of anions, for the surface with 1 Ge in place of its Mg atom, and 2 Cl adsorbed. Molecules' shapes and spins were searched with the learned potential OrbMol-v2. DFT relaxed the lowest one or few of each, and its own lowest is given. A lower form may exist."}, "known_errors": ["This sort of step hasn't been checked against measurements on surfaces.", "A search with twice the effort and another seed led DFT to a form of one of the changed surfaces over 0.1 eV lower in 11 of 46 repeated cases (by up to 1.33 eV). Those repeats were made without any deeper search. On halides, slabs with 1.5 to 2.1 times the atoms changed 12 cases' energies by 0.076 eV on average (2.1% of their mean size), and by at most 0.22. VASP, on the same structures and where it found the same total moments, changed 26 cases' energies by 0.035 eV on average (1.3% of their mean size), and by at most 0.18. A finer k-mesh changed 24 cases' energies by 0.007 eV on average (0.2% of their mean size), and by at most 0.08.", "With two or more ligands on the atom, one search alone can miss a far lower form. ", "Molecules and crystals passed our check of the changes between like cases, against measured or tabulated enthalpies, which include the vibrations that these energies lack. r²SCAN+rVV10's mean errors, with their shares of the enthalpies' mean size, were 0.17 eV (5%) for 19 sublimations of halides, 0.10 eV (9%) for 13 gaseous dimers and adducts, 0.31 eV (33%) for 9 gas reactions that each exchange two to four F for Cl (half of it from InF₃ alone) and 0.33 eV (35%) for 4 reactions that form gaseous acetylacetonates. In the first two groups its values mostly lie above the enthalpies. On r²SCAN+rVV10's structures the four shares were 4, 8, 50 and 52% in HSE06-D3(BJ); 11, 10, 39 and 46% in rev-vdW-DF2; 43, 42, 41 and 53% in RPBE; 4, 5, 35 and 24% in ωB97M-V.", "Energies are electronic ones, extrapolated to no smearing, with no zero-point, thermal or entropy terms and no spin–orbit coupling. They hold for this slab and coverage, and the slab's size wasn't varied for this case.", "These are differences between minima. No barrier was calculated, nor any decomposition of the ligands, and each gas is the one written molecule, though some would condense or form larger ones.", "A conversion counts from the free reagent and the bare surface, so it includes the binding of all that stays. The merely adsorbed reagent may lie far lower, so a negative value doesn't show that the oxide is etched."], "values": [{"quantity": "energy of the conversion", "definition": "[the starting surface] + GeCl₄ → [the surface with 1 Ge in place of its Mg atom, and 2 Cl adsorbed] + MgCl₂", "eV": {"r²SCAN+rVV10": 0.49, "HSE06-D3(BJ)": 0.41, "rev-vdW-DF2": 0.6, "RPBE": 0.86, "ωB97M-V": 0.44}, "agreement": "The 4 methods with dispersion agree on the sign, and span 0.19 eV, or 39% of r²SCAN+rVV10's value. RPBE, without dispersion, has the same sign as r²SCAN+rVV10."}], "states": {"about": "All of these are r²SCAN+rVV10's, unless a key names another method. An atom's number is its place in the cell, and a bonded neighbour is any atom within about 1.3 times the sum of the covalent radii. A slab's gap and edges are those of the whole thin slab at its k-points, surface states and underside included, so they aren't the material's own. Where a molecule has no bound empty level, its LUMO is a state of its box. The dipole is the whole cell's, and is positive where its positive end is on top. Numbers differ from state to state. Positions are those of the reacting atom, its ligands and their bonded neighbours, or of the atoms around a vacancy, with the vacuum along +z.", "each": [{"state": "the starting surface", "formula": "Mg₄₈O₄₈", "bonded_neighbours_Å": {"Mg74": "O58 2.08, O90 2.10, O89 2.10, O85 2.10, O86 2.10"}, "bonds_that_tie_it_to_the_surface_Å": {"Mg74": [2.08, 2.1, 2.1, 2.1, 2.1]}, "bader_charges_e": {"Mg74": 1.74}, "gap_eV": {"r²SCAN+rVV10": 4.09, "HSE06-D3(BJ)": 4.89}, "band_edges_from_the_vacuum_eV": {"r²SCAN+rVV10": {"highest_filled": -5.45, "lowest_empty": -1.36}, "HSE06-D3(BJ)": {"highest_filled": -6.1, "lowest_empty": -1.22}}, "dipole_e_Å": 0.0, "positions_Å": "O58 5.91 2.96 8.12; Mg74 5.91 2.96 10.20; O85 4.43 1.48 10.24; O86 4.43 4.44 10.24; O89 7.40 1.48 10.24; O90 7.40 4.44 10.24"}, {"state": "GeCl₄", "formula": "GeCl₄", "bonded_neighbours_Å": {"Ge1": "Cl5 2.11, Cl3 2.11, Cl4 2.11, Cl2 2.11"}, "bader_charges_e": {"Ge1": 1.98, "Cl5": -0.49}}, {"state": "the surface with 1 Ge in place of its Mg atom, and 2 Cl adsorbed", "formula": "Mg₄₇GeO₄₈Cl₂", "other_starts_relaxed_by_dft_lie_higher_by_eV": [0.0, 0.06, 0.06], "bonded_neighbours_Å": {"Ge96": "O85 1.89, O88 1.96, O84 1.96, O89 1.96, O58 2.13, Cl98 2.23"}, "bonds_that_tie_it_to_the_surface_Å": {"Ge96": [1.89, 1.96, 1.96, 1.96, 2.13]}, "ligands'_bonds_to_metal_atoms_Å": ["Cl: Cl97–Mg71 2.32", "Cl: Cl98–Ge96 2.23"], "bader_charges_e": {"Ge96": 2.36, "Cl97": -0.89, "Cl98": -0.64, "sum over the ligands": -1.52}, "gap_eV": {"r²SCAN+rVV10": 3.23, "HSE06-D3(BJ)": 3.91}, "band_edges_from_the_vacuum_eV": {"r²SCAN+rVV10": {"highest_filled": -6.2, "lowest_empty": -2.98}, "HSE06-D3(BJ)": {"highest_filled": -6.78, "lowest_empty": -2.87}}, "dipole_e_Å": -1.32, "positions_Å": "O58 5.93 2.95 8.18; Mg71 2.87 6.01 10.50; O84 4.55 1.57 10.17; O85 4.60 4.28 10.15; O88 7.30 1.57 10.15; O89 7.31 4.33 10.17; Ge96 5.93 2.95 10.31; Cl97 3.11 5.76 12.80; Cl98 6.00 2.87 12.54"}, {"state": "MgCl₂", "formula": "MgCl₂", "bonded_neighbours_Å": {"Mg1": "Cl3 2.17, Cl2 2.17"}, "bader_charges_e": {"Mg1": 1.7, "Cl2": -0.85, "Cl3": -0.85}, "homo_lumo_gap_eV": {"r²SCAN+rVV10": 5.94, "HSE06-D3(BJ)": 6.44}, "positions_Å": "Mg1 8.50 8.00 8.00; Cl2 10.53 7.66 8.71; Cl3 6.48 8.34 7.29"}]}, "run_times": ["r²SCAN+rVV10 relaxation in our DFT code, with the learned potential PET-MAD choosing the steps, 5 runs (96 to 98 atoms): 31 to 147 s each on 16 vCPUs (AMD EPYC, Intel Xeon).", "r²SCAN+rVV10 single point in our DFT code, with a search for lower electronic states, 5 runs (96 to 98 atoms): 44 to 134 s each on 16 vCPUs (AMD EPYC, Intel Xeon).", "search for low forms with the learned potential PET-MAD and D3(BJ), 4 runs (97 to 98 atoms): 1,024 to 2,100 s each on 16 vCPUs (AMD EPYC).", "search for low forms with the learned potential PET-MAD and D3(BJ) (96 atoms): 1,757 s on 32 vCPUs (AMD EPYC).", "rev-vdW-DF2 single point in our DFT code, with a search for lower electronic states, 2 runs (96 to 98 atoms): 24 to 38 s each on 16 vCPUs (AMD EPYC).", "RPBE single point in our DFT code, with a search for lower electronic states, 2 runs (96 to 98 atoms): 19 to 38 s each on 16 vCPUs (AMD EPYC, Intel Xeon 6975P-C).", "HSE06-D3(BJ) single point in our DFT code, with a search for lower electronic states, 2 runs (96 to 98 atoms): 13 to 14 s each on one H100.", "ωB97M-V single point in our DFT code, with a search for lower electronic states (96 atoms): 21 s on one H200.", "search for a molecule's low forms with the learned potential OrbMol-v2, 2 runs (3 to 5 atoms): 8 to 9 s each on 8 vCPUs (AMD EPYC).", "r²SCAN+rVV10 relaxation of a molecule in our DFT code, with the learned potential OrbMol-v2 choosing the steps, 2 runs (3 to 5 atoms): 14 to 15 s each on 16 vCPUs (AMD EPYC).", "r²SCAN+rVV10 single point of a molecule in our DFT code, with a search for lower electronic states, 2 runs (3 to 5 atoms): 31 to 36 s each on 8 vCPUs (AMD EPYC).", "rev-vdW-DF2 single point of a molecule in our DFT code, with a search for lower electronic states, 2 runs (3 to 5 atoms): 21 to 24 s each on 8 vCPUs (AMD EPYC).", "RPBE single point of a molecule in our DFT code, with a search for lower electronic states, 2 runs (3 to 5 atoms): 11 to 12 s each on 8 vCPUs (AMD EPYC).", "HSE06-D3(BJ) single point of a molecule in our DFT code, with a search for lower electronic states (5 atoms): 8 s on one H200.", "ωB97M-V single point of a molecule in our DFT code, with a search for lower electronic states (5 atoms): 21 s on one H200.", "ωB97M-V single point in our DFT code, with a search for lower electronic states (98 atoms): 25 s on one H100.", "HSE06-D3(BJ) single point of a molecule in our DFT code, with a search for lower electronic states (3 atoms): 25 s on 8 vCPUs (AMD EPYC).", "ωB97M-V single point of a molecule in our DFT code, with a search for lower electronic states (3 atoms): 52 s on 8 vCPUs (AMD EPYC)."]}